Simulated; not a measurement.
{"material": "amorphous SiO₂/largely crystalline HfO₂ with an oxide layer of Bi, at 3.6×10¹⁴ cations/cm²", "family": "thinner and thicker dipole layers between amorphous silica and largely crystalline hafnia", "design": {"dopant": "Bi", "codopant": null, "share": 50, "cations": 4}, "added_cations_1e14_per_cm2": {"Bi": 3.63}, "method": "Learned potentials made this structure. NEP89 quenched the two films, and PET-MAD relaxed them, and then, with every mass set to 25 u, melted the middle of the stack at 5000 K, held it at 3200 K for 4.5 ps, cooled it to 1400 K in 9 ps and then to 100 K, and relaxed it. r²SCAN at 500 eV (PAW, Γ point, dipole correction) then relaxed it for up to 12 steps, towards 0.12 eV/Å. Atoms tagged 0 stayed where the potentials put them, and those tagged 2 moved as one body. The undoped stacks' and crystalline oxides' values were calculated beforehand in the DFT code, with the same PAW files. A threshold shift is the vacuum step of a blank, which is the same stack with a layer of HfO₂, less this stack's. The blank's layer has as many cations as this one. What HSE06 adds to the blank is taken from a blank with eight. No cell was tested for whether bonds still join the silica to the hafnia.", "check_against_measurements": "At this dose the method failed its check. With La, Al and Y, mean shifts from the blank were 0.165 V off, where predicting no shift gives 0.166, though the three came out in the measured order. From the stack with no layer, which wasn't the check's zero, they were 0.05 V off. The measured values were interpolated or scaled from other doses, and the other elements and quantities are unchecked at this one. No measured shift was compared for Bi.", "limits": "There is no silicon channel, gate metal or fixed charge, and the layer was put at the interface by hand. The potentials have no explicit long-range electrostatics. PET-MAD's energies favour large dipoles more than r²SCAN's do, so it probably exaggerates differences between layers. The slab's free faces can set its gap. The melt's height is fixed by an assumed volume for each oxide, which the added thickness mostly repeats.", "note": "This is one small glass. Its step scatters from glass to glass by 0.6 to 1.2 V, depending on the layer, so only the mean of many is a prediction. A state's shares are as the DFT code divides it among the atoms, and another division would give other shares.", "zero_of_the_shifts": "The blank only adds HfO₂ to HfO₂, which should shift nothing, yet its vacuum step lies 0.21 ± 0.05 V from that of the stack with no layer, for an unknown cause. So the zero of these shifts is unsure by about that much, and those from the blank were mostly more negative than the measured ones.", "threshold_shift_of_all_cells_V": {"mean": -0.483, "standard_error": 0.069, "cells": 128, "mean_from_the_stack_with_no_layer": -0.269}, "r2SCAN": {"vacuum_step_hafnia_less_silica_eV": -1.817, "slab_gap_eV": 4.089, "highest_filled_state_shares": {"O": 0.91, "Si": 0.01, "Hf": 0.03, "Bi": 0.06}, "lowest_empty_state_shares": {"O": 0.43, "Si": 0.01, "Hf": 0.15, "Bi": 0.41}, "threshold_shift_V": -0.077, "largest_force_left_eV_per_angstrom": 0.077, "dopants": {"Bi": {"effective_coordination_number": 3.79, "oxygen_bond_angstrom": 2.186, "share_of_its_oxygens_on_Si": 0.35, "share_of_its_oxygens_on_Hf": 0.71}}, "Si_O_Si_bridges": 44, "oxygens_on_one_Si": 8, "O_O_bonds": 0}, "structure_from_the_learned_potentials": {"cell_angstrom": [10.5, 10.5, 28.0], "elements": "O O O Si O Si O Si O O O Si Si O Si O Si O O Si O O O Si Si O O O Si Si O Si O Si O Si O Si O Si O O Si O Si O O O O Si O O O O O O O O O O Si O Si O Si O O O O O Si O O O O O Hf O Hf Hf Hf Hf O O O O Hf O O Hf O O Hf O O Hf O O Hf O O O Hf O O O O Hf O Hf Hf O O O Hf O Hf O Hf O Hf O O Hf O O O O O O O O O O Hf Hf O Hf O Hf O O Hf O Bi Bi Bi O O O O Bi O O", "tags": "0001011001011100000101101101110001101010100110110100101011000011010100011111211122112121222222122211211121212212221112121112222121121121221221121111111111", "positions_angstrom": [[5.747, 2.725, 7.562], [1.735, 3.892, 5.593], [0.318, 4.396, 7.74], [6.21, 3.144, 9.032], [6.294, 5.914, 7.422], [4.782, 3.898, 11.505], [1.534, 3.964, 9.871], [0.259, 4.372, 6.112], [9.318, 0.576, 5.332], [8.328, 4.815, 15.61], [5.131, 6.697, 5.326], [9.904, 7.296, 10.697], [0.756, 5.134, 9.1], [0.646, 2.63, 11.82], [8.843, 1.992, 5.992], [10.344, 5.91, 5.709], [7.461, 5.685, 8.524], [9.013, 8.357, 5.971], [1.593, 8.544, 7.696], [6.848, 7.909, 10.494], [6.5, 4.325, 5.371], [6.075, 7.974, 11.89], [5.674, 9.164, 15.14], [5.953, 2.95, 5.973], [1.813, 7.923, 9.158], [8.502, 8.133, 10.673], [3.918, 0.04, 8.558], [10.023, 5.82, 9.981], [0.803, 5.965, 13.181], [4.41, 8.983, 8.893], [9.634, 3.344, 5.502], [9.035, 6.769, 6.173], [1.346, 0.962, 8.364], [1.813, 3.661, 11.425], [6.61, 1.819, 9.847], [6.416, 5.857, 5.793], [0.535, 8.284, 10.085], [2.049, 9.017, 6.213], [5.922, 8.885, 9.517], [10.226, 0.905, 8.395], [6.93, 6.426, 9.842], [4.352, 7.884, 7.665], [3.193, 3.701, 6.321], [1.828, 6.326, 8.907], [8.877, 5.844, 14.5], [0.735, 9.336, 5.356], [3.189, 8.439, 9.853], [4.824, 5.299, 12.263], [9.304, 1.963, 7.561], [6.928, 1.864, 11.44], [8.743, 6.346, 7.746], [9.842, 10.011, 7.668], [1.7, 5.064, 12.223], [4.4, 3.028, 5.408], [9.895, 0.781, 12.91], [3.531, 5.275, 6.802], [5.084, 3.946, 9.891], [5.932, 2.945, 12.165], [7.236, 1.981, 5.657], [2.794, 10.474, 6.32], [9.833, 9.723, 6.068], [7.792, 6.409, 5.218], [9.877, 1.653, 11.522], [8.449, 2.43, 11.604], [3.943, 6.858, 6.428], [9.924, 0.986, 10.02], [7.516, 4.09, 8.841], [10.399, 7.042, 12.253], [2.828, 7.73, 5.615], [3.059, 2.506, 7.444], [2.815, 0.906, 7.673], [6.619, 0.43, 12.054], [7.144, 10.28, 17.653], [9.724, 10.379, 15.64], [2.291, 7.796, 19.187], [1.721, 6.814, 14.203], [0.454, 5.561, 22.352], [7.989, 9.136, 13.768], [8.577, 4.118, 17.421], [0.449, 1.84, 18.429], [2.205, 8.226, 21.247], [7.453, 5.562, 22.352], [7.263, 2.558, 17.058], [9.51, 7.231, 15.06], [7.454, 6.814, 20.768], [6.878, 5.074, 18.053], [9.203, 8.225, 21.25], [5.685, 2.339, 19.156], [7.451, 4.09, 20.964], [5.7, 2.974, 21.254], [0.452, 9.341, 20.964], [9.202, 4.414, 22.779], [7.454, 0.31, 22.358], [7.451, 1.564, 20.776], [1.424, 1.679, 14.762], [0.453, 0.309, 22.358], [5.708, 9.663, 22.779], [2.203, 4.412, 22.781], [3.837, 1.736, 18.507], [10.119, 2.694, 16.716], [7.456, 9.343, 20.96], [5.682, 7.807, 18.981], [7.511, 6.784, 18.654], [3.964, 7.592, 16.765], [5.698, 1.606, 22.73], [9.193, 8.15, 19.088], [2.201, 6.854, 22.719], [0.476, 6.988, 18.596], [5.703, 6.857, 22.721], [3.952, 5.562, 22.35], [7.49, 1.437, 18.675], [3.95, 4.089, 20.961], [9.201, 9.661, 22.782], [9.204, 1.604, 22.73], [2.056, 7.708, 15.959], [2.158, 2.821, 19.164], [6.638, 0.031, 13.982], [2.2, 1.602, 22.732], [2.972, 0.87, 15.66], [5.7, 4.416, 22.776], [9.949, 1.678, 14.886], [7.725, 6.02, 13.376], [4.073, 2.605, 16.735], [2.201, 2.972, 21.256], [0.453, 6.814, 20.766], [3.953, 6.814, 20.766], [2.205, 9.66, 22.777], [1.946, 0.956, 17.471], [9.205, 6.855, 22.724], [2.496, 9.501, 15.29], [4.374, 0.025, 17.58], [0.453, 1.562, 20.774], [1.744, 6.096, 17.319], [9.492, 0.39, 18.464], [9.201, 2.974, 21.255], [5.557, 8.996, 17.067], [3.95, 1.563, 20.774], [5.706, 8.226, 21.247], [9.421, 5.688, 18.369], [3.955, 0.309, 22.357], [3.958, 9.342, 20.963], [9.08, 2.861, 19.108], [9.042, 9.308, 17.283], [0.453, 4.089, 20.964], [5.867, 2.911, 15.407], [9.982, 8.988, 13.798], [3.77, 6.345, 18.531], [10.178, 5.022, 13.869], [0.426, 8.373, 17.106], [7.707, 1.611, 14.631], [7.505, 7.917, 17.012], [5.78, 6.744, 13.489], [3.324, 3.155, 11.677], [4.866, 1.183, 14.67]]}, "structure_after_r2SCAN": {"cell_angstrom": [10.5, 10.5, 28.0], "elements": "O O O Si O Si O Si O O O Si Si O Si O Si O O Si O O O Si Si O O O Si Si O Si O Si O Si O Si O Si O O Si O Si O O O O Si O O O O O O O O O O Si O Si O Si O O O O O Si O O O O O Hf O Hf Hf Hf Hf O O O O Hf O O Hf O O Hf O O Hf O O Hf O O O Hf O O O O Hf O Hf Hf O O O Hf O Hf O Hf O Hf O O Hf O O O O O O O O O O Hf Hf O Hf O Hf O O Hf O Bi Bi Bi O O O O Bi O O", "tags": "0001011001011100000101101101110001101010100110110100101011000011010100011111211122112121222222122211211121212212221112121112222121121121221221121111111111", "positions_angstrom": [[5.747, 2.725, 7.562], [1.735, 3.892, 5.593], [0.318, 4.396, 7.74], [6.22, 3.13, 9.032], [6.294, 5.914, 7.422], [4.701, 3.78, 11.469], [1.43, 3.879, 9.873], [0.259, 4.372, 6.112], [9.318, 0.576, 5.332], [8.22, 4.435, 15.548], [5.131, 6.697, 5.326], [9.859, 7.234, 10.688], [0.733, 5.101, 9.112], [0.61, 2.422, 11.819], [8.843, 1.992, 5.992], [10.344, 5.91, 5.709], [7.461, 5.685, 8.524], [9.013, 8.357, 5.971], [1.593, 8.544, 7.696], [6.796, 7.87, 10.522], [6.5, 4.325, 5.371], [5.969, 7.858, 11.896], [5.439, 8.857, 15.128], [5.953, 2.95, 5.973], [1.786, 7.899, 9.158], [8.458, 8.08, 10.741], [3.918, 0.04, 8.558], [9.972, 5.774, 9.951], [0.652, 5.732, 13.142], [4.389, 8.976, 8.898], [9.634, 3.344, 5.502], [9.035, 6.769, 6.173], [1.346, 0.962, 8.364], [1.74, 3.484, 11.397], [6.612, 1.794, 9.833], [6.416, 5.857, 5.793], [0.49, 8.228, 10.085], [2.049, 9.017, 6.213], [5.894, 8.862, 9.545], [10.226, 0.905, 8.395], [6.914, 6.403, 9.844], [4.352, 7.884, 7.665], [3.193, 3.701, 6.321], [1.815, 6.293, 8.948], [8.694, 5.514, 14.439], [0.735, 9.336, 5.356], [3.157, 8.432, 9.847], [4.654, 5.169, 12.246], [9.304, 1.963, 7.561], [6.856, 1.757, 11.439], [8.743, 6.346, 7.746], [9.842, 10.011, 7.668], [1.62, 4.859, 12.238], [4.4, 3.028, 5.408], [9.761, 0.57, 12.897], [3.531, 5.275, 6.802], [5.07, 3.904, 9.879], [5.847, 2.833, 12.156], [7.236, 1.981, 5.657], [2.794, 10.474, 6.32], [9.833, 9.723, 6.068], [7.792, 6.409, 5.218], [9.803, 1.493, 11.541], [8.384, 2.285, 11.665], [3.943, 6.858, 6.428], [9.873, 0.91, 10.007], [7.516, 4.09, 8.841], [10.336, 6.878, 12.23], [2.828, 7.73, 5.615], [3.059, 2.506, 7.444], [2.815, 0.906, 7.673], [6.486, 0.305, 11.989], [6.87, 9.878, 17.702], [9.444, 10.039, 15.662], [2.014, 7.386, 19.186], [1.521, 6.524, 14.24], [0.162, 5.115, 22.358], [7.741, 8.878, 13.747], [8.322, 3.735, 17.384], [0.173, 1.442, 18.434], [1.913, 7.78, 21.253], [7.161, 5.116, 22.358], [7.007, 2.16, 17.047], [9.267, 6.922, 15.024], [7.163, 6.368, 20.774], [6.606, 4.705, 17.945], [8.911, 7.779, 21.256], [5.405, 1.938, 19.162], [7.16, 3.644, 20.97], [5.408, 2.528, 21.26], [0.161, 8.895, 20.97], [8.91, 3.968, 22.785], [7.163, -0.136, 22.364], [7.159, 1.118, 20.782], [1.155, 1.335, 14.806], [0.162, -0.137, 22.364], [5.416, 9.217, 22.785], [1.911, 3.966, 22.788], [3.558, 1.337, 18.51], [9.867, 2.324, 16.73], [7.164, 8.897, 20.967], [5.393, 7.387, 18.979], [7.226, 6.387, 18.642], [3.71, 7.216, 16.765], [5.406, 1.16, 22.736], [8.901, 7.739, 19.091], [1.91, 6.408, 22.726], [0.19, 6.581, 18.598], [5.411, 6.411, 22.728], [3.66, 5.116, 22.356], [7.215, 1.054, 18.681], [3.658, 3.643, 20.968], [8.909, 9.215, 22.788], [8.913, 1.158, 22.736], [1.791, 7.366, 16.002], [1.874, 2.414, 19.176], [6.348, -0.258, 13.886], [1.909, 1.156, 22.739], [2.704, 0.514, 15.664], [5.409, 3.97, 22.782], [9.68, 1.334, 14.901], [7.532, 5.697, 13.332], [3.808, 2.221, 16.747], [1.909, 2.526, 21.263], [0.161, 6.368, 20.773], [3.662, 6.368, 20.772], [1.914, 9.214, 22.783], [1.681, 0.569, 17.484], [8.914, 6.409, 22.73], [2.213, 9.153, 15.32], [4.106, -0.359, 17.563], [0.161, 1.116, 20.781], [1.459, 5.711, 17.314], [9.219, 0.001, 18.473], [8.909, 2.528, 21.262], [5.301, 8.624, 17.04], [3.658, 1.117, 20.781], [5.414, 7.78, 21.254], [9.14, 5.276, 18.376], [3.664, -0.137, 22.363], [3.666, 8.896, 20.969], [8.793, 2.473, 19.101], [8.767, 8.929, 17.299], [0.161, 3.643, 20.971], [5.598, 2.561, 15.414], [9.733, 8.703, 13.81], [3.508, 5.953, 18.518], [9.999, 4.774, 13.743], [0.144, 7.996, 17.134], [7.417, 1.27, 14.608], [7.236, 7.526, 17.003], [5.652, 6.564, 13.472], [3.263, 2.988, 11.575], [4.591, 0.854, 14.634]]}, "run_times": ["melt and quench of 2 cells with the learned potential PET-MAD, 64 runs (154 atoms): 1,754 to 5,091 s each on 4 vCPUs (AMD EPYC, Intel Xeon).", "r²SCAN relaxation, 128 runs (154 atoms): 95 to 1,143 s each on 16 vCPUs (AMD EPYC, Intel Xeon).", "HSE06 single point, 4 runs (154 atoms): 344 to 1,081 s each on 16 vCPUs (AMD EPYC, Intel Xeon)."]}